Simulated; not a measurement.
{"formula": "SnGeS2", "space_group": "Pmm2", "property": "electric field gradients and quadrupole couplings", "method": {"name": "r²SCAN", "program": "dft", "known_error": "In our tests on 74 crystals, 83 quadrupole couplings of various elements lay typically 10% from the measured ones, and within 25% four times in five, though small ones can be far off."}, "notes": ["The gradients are for atoms at rest. Vzz is the tensor's principal value of largest size. A coupling is the size of eQVzz/h, for the isotope's tabulated quadrupole moment Q (Stone, IAEA, INDC(NDS)-0833, 2021). A site's number counts its element's sites in the structure's order.", "Spin–orbit coupling is left out, which can move the gradients at and beside Sn. In our tests it moved some heavy elements' by next to nothing, and Bi's in Bi₂Se₃ by over half."], "caution": "Some of these results are doubtful; see the notes after them.", "values": {"sites": {"Sn": {"Vzz_1e21_V_per_m2": 5.52, "asymmetry": 0.5}, "Ge": {"Vzz_1e21_V_per_m2": 4.16, "asymmetry": 0.84, "isotope": "73Ge", "quadrupole_coupling_size_MHz": 19.7, "highest_NQR_line_MHz": 3.09}, "S1": {"Vzz_1e21_V_per_m2": 4.05, "asymmetry": 0.24, "Vzz_axis": "along a", "isotope": "33S", "quadrupole_coupling_size_MHz": 6.8, "highest_NQR_line_MHz": 3.43}, "S2": {"Vzz_1e21_V_per_m2": -1.54, "asymmetry": 0.19, "Vzz_axis": "along a", "isotope": "33S", "quadrupole_coupling_size_MHz": 2.58, "highest_NQR_line_MHz": 1.3}}}, "structure": {"cell": {"a": 3.832, "b": 5.663, "c": 4.286}, "sites": [["Sn", "1a", 0, 0, 0], ["Ge", "1d", 0.5, 0.5, 0.4846], ["S", "1b", 0, 0.5, 0.116], ["S", "1c", 0.5, 0, 0.5549]], "relaxed_in": "r²SCAN", "starting_structure": "a calculated one from the Alexandria database"}, "ground_state": {"method": "r²SCAN", "program": "dft", "energy_above_hull_meV_per_atom": 141, "magnetic_order": "none"}, "notes_on_the_results": {"notes": ["By Löwdin's projections, S1's p orbital along the axis of Vzz holds 1.42 electrons, and the two across it 1.54 each on average; S2's p orbital along the axis of Vzz holds 1.54 electrons, and the two across it 1.51 each on average. These counts move charge from anions to cations, so they compare only between sites with like neighbours, and to about 0.03 electron. In our tests an imbalance of under 0.2 electron followed the gradient poorly.", "At Sn and Ge, a coarser mesh of k-points may change the gradient by up to a quarter, or by 0.04 × 10²¹ V/m² where it is small.", "Where the asymmetry is near 1, Vzz's sign and axis say little.", "The remaining notes are on the crystal's structure and ground state.", "Started from a learned potential's guess instead, DFT relaxes the crystal into another form, with space group Pmm2 and 26.66 Å³ per atom, which is 23 meV per atom lower.", "Another structure of this formula, one from OQMD in space group Pmc2_1, lies 105 meV per atom below the crystal."]}, "run_times": {"this_property": ["r²SCAN single point with electric field gradients, 2 runs (4 atoms): 13 s (4,200 k-points) and 43 s (10,584 k-points) on 16 vCPUs (Intel Xeon).", "r²SCAN single point (4 atoms, 2,288 k-points): 51 s on 4 vCPUs (Intel Xeon).", "Together these used 18 vCPU-minutes."]}}